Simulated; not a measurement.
{"formula": "WMoS4", "space_group": "P-6m2", "property": "self-trapping of a carrier as a small polaron", "of": {"carrier": "electron"}, "method": {"name": "r²SCAN+rVV10 supercell at one k-point, searched from several distortions in PBEsol, with the carrier's self-interaction avoided by taking its energy from an orbital of the distorted, neutral cell and its forces from a run with a twentieth of it", "program": "VASP 6.6.1, with our DFT code for the permittivities", "known_error": "In 34 cases in oxides and halides, of which only three were free holes, it agreed with measurement on whether a carrier traps itself."}, "notes": ["A starting distortion around a single atom was calculated for Mo, and for no other element.", "The values leave out spin–orbit coupling."], "caution": "The crystal's structure or ground state is in some doubt; see the notes after the results.", "values": {"trapping_energy_eV": 0.0}, "structure": {"cell": {"a": 3.171, "c": 12.464}, "sites": [["W", "1a", 0, 0, 0], ["Mo", "1d", "1/3", "2/3", 0.5], ["S", "2g", 0, 0, 0.3751], ["S", "2h", "1/3", "2/3", 0.1253]], "relaxed_in": "r²SCAN+rVV10", "starting_structure": "a calculated one from the Alexandria database"}, "ground_state": {"method": "r²SCAN+rVV10", "program": "our DFT code", "energy_above_hull_meV_per_atom": 0, "magnetic_order": "none"}, "notes_on_the_results": {"notes": ["The supercell has 54 atoms, and its images lie 9.5 Å apart. In that cell, at one mean-value k-point, away from Γ, VASP relaxed two starting distortions with PBEsol, in which none bound the electron, and then the likeliest of them with r²SCAN+rVV10. In r²SCAN+rVV10, at that k-point, the undistorted cell's lowest empty orbital is 91% on Mo and 9% on S, counting only what lies within spheres about the atoms, which would miss much of it if it is s-like.", "No self-trapped electron was found. From the likeliest starting structure it spread too far to count as localised in both functionals, even when the forces that it exerts on the atoms were artificially increased. So the trapping energy is given as 0. A large polaron, wider than the cell, isn't ruled out.", "The remaining notes are on the crystal's structure and ground state.", "The crystal's relaxation began in space group P3m1 with 6 atoms in the primitive cell, and ended within 0.03 Å of the higher symmetry of space group P-6m2.", "At its size, the gap in r²SCAN+rVV10 is typically 20 to 40% too narrow, by our tests, and can be under half the real one."]}, "run_times": {"this_property": ["Our DFT code, r²SCAN single point, 2 runs (6 atoms): 5 s (98 k-points) and 8 s (432 k-points) on 4 vCPUs (AMD EPYC).", "Our DFT code, r²SCAN single point with band energies, 2 runs (6 atoms, 225 k-points): 5 s (bands at 17 k-points) and 13 s (bands at 179 k-points) on 4 vCPUs (AMD EPYC).", "Our DFT code, r²SCAN DFPT Γ-point phonons, permittivity and Born charges with their ground state (6 atoms, 225 k-points, 4,704-point non-uniform k-mesh for the field's response in a reduced basis): 7.6 min on 16 vCPUs (AMD EPYC)."]}}